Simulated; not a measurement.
{"subject": "a clean grain boundary", "material": "Cu (fcc)", "boundary": "Σ57 (227)[1-10] symmetric tilt boundary", "method": "Plane-wave PAW DFT in our DFT code, at 0 K, without vibrations or spin–orbit coupling. The cell is a periodic bicrystal of 134 atoms, with two equivalent boundaries about 16 Å apart. r²SCAN relaxed its atoms (to 0.01 eV/Å, from a shaken start in place of the program's test for saddles) and its third vector, with the other two held at r²SCAN's bulk lattice. The boundary's energy is the bicrystal's excess over the perfect crystal, on the same k-points in the plane. The work of separation is the energy to part one boundary into two faces in the same repeat, so it has no plastic work and no larger reconstruction. The faces are as the cut leaves them, and may keep part of the boundary. r²SCAN relaxed the faces on a coarser mesh, and their energy is on the bicrystal's. The values in PBEsol and RPBE are single points on r²SCAN's structures, scaled evenly to each method's own bulk volume. The bicrystal's mesh has 72 k-points, a Gaussian smearing of 0.15 eV is extrapolated to none, and the smooth cutoff's middle is 450 eV in r²SCAN, 450 eV in PBEsol and 450 eV in RPBE. The search for lower electronic states was on for these energies.", "search": "Potentials only proposed the structures. 8,573 trials, many with annealing, varied the grains' slide and the boundary's number of atoms, in one coincidence cell alone. Most ran on the learned potential NEP89, and the learned potential PET-MAD ranked the best. The first two searches, which were independent, ended on the same energy. r²SCAN relaxed 3 candidates, and this is the lowest that ended soundly, or the simplest within 0.003 J/m² plus 0.7% of it. The cut is the weakest that the potential found among 106 flat and wavy ones, with the two weakest compared in r²SCAN.", "lab_check": "This sort missed its lab check, of clean boundaries in metals. The median of three of our higher-energy boundaries stood for a polycrystal. The energies were measured hot, and ours are at 0 K. Works of separation are unchecked.", "our_tests": "These are of samples from all our crystals. Of 62 boundaries searched again, about three times as long and from other seeds, 4 fell by 3 to 5% in energy and no other by over 1%. In 30, grains 1.7 times as thick changed the energy by 1.3% on average (at most 6.5%), and the excess volume by 0.03 Å (10% of its mean). Relaxing 13 again, with no symmetry and the program's own tolerances and test for saddles, left 12 within 0.5%, while one grain of the other transformed. On six, VASP's r²SCAN was within 3% of our DFT code's in the work of separation, and in the energy within 4%, or 0.003 J/m² for a twin of 0.02.", "doubts": ["Some of these results are doubtful; see the notes after them."], "geometry": {"relation": "The upper grain is the lower one turned by 180° about the boundary's normal.", "disorientation_deg": 44.0, "lower_grain's_directions": {"x": "[1-10]", "y": "[77-4]"}, "r²SCAN_lattice_constants_A": [3.576, 3.576, 3.576], "in_series": ["symmetric tilt about [1-10], at 44.0° (the tilt angle, which is 0° on (001))"]}, "boundary_energy_J_m2": {"r²SCAN": 0.643, "PBEsol": 0.665, "RPBE": 0.522}, "work_of_separation_J_m2": {"r²SCAN": 3.12, "PBEsol": 3.28, "RPBE": 2.2}, "agreement": "The methods agree on the sign of the boundary's energy, and span 22% of r²SCAN's value. The methods agree on the sign of the work of separation, and span 35% of r²SCAN's value.", "r²SCAN_form": {"about": "A bond joins atoms within 3.05 Å. An atom is disturbed if its nearest shells, of twelve or more atoms, lie, as a root mean square, over a tenth of the shortest bond from their places in either grain. A hole's radius is the distance from its middle to the nearest nucleus. Counts are for one boundary.", "excess_volume_A3_per_A2": 0.19, "repeat_in_coincidence_cells": 1, "repeat's_area_A2": 48.3, "the_boundary's_plane_is": "no mirror or glide plane", "disturbed_atoms_per_nm2": 39.4, "net_bonds_missing_per_nm2": 8.3, "bonds_cut_in_separation_per_nm2": 62.2, "shortest_distances_A": {"bicrystal": {"Cu–Cu": 2.36}, "bulk": {"Cu–Cu": 2.53}}, "roomiest_hole's_radius_A": {"bicrystal": 1.92, "bulk": 1.79}}, "r²SCAN_sites": {"about": "The 12 most disturbed of the boundary's unlike sites, and then the bulk's.", "columns": ["element", "height_over_the_boundary_A", "in_each_repeat", "bonds", "shortest_bond_A", "mean_bond_A", "voronoi_volume_A3", "bader_charge_e"], "rows": [["Cu", -1.35, 1, 11, 2.49, 2.54, 12.2, 0.0], ["Cu", 0.97, 1, 11, 2.42, 2.47, 11.1, -0.05], ["Cu", 1.07, 1, 12, 2.53, 2.55, 11.9, 0.02], ["Cu", 1.08, 1, 12, 2.53, 2.57, 12.2, 0.02], ["Cu", 0.11, 1, 12, 2.45, 2.59, 12.2, 0.0], ["Cu", -2.38, 1, 12, 2.53, 2.56, 11.9, -0.01], ["Cu", -0.12, 1, 11, 2.43, 2.54, 12.0, 0.01], ["Cu", -0.9, 1, 13, 2.42, 2.61, 12.0, 0.0], ["Cu", -0.14, 1, 11, 2.36, 2.49, 11.4, -0.01], ["Cu", -0.11, 1, 11, 2.39, 2.51, 11.8, 0.0], ["Cu", 1.2, 1, 11, 2.45, 2.53, 12.0, -0.01], ["Cu", 2.22, 1, 11, 2.36, 2.49, 11.4, 0.0], ["Cu", "bulk", null, 12, 2.53, 2.53, 11.4, 0.0]]}, "r²SCAN_other_forms": [{"repeat_in_coincidence_cells": 1, "boundary_energy_J_m2": 0.646, "excess_volume_A3_per_A2": 0.22}, {"repeat_in_coincidence_cells": 1, "boundary_energy_J_m2": 0.654, "excess_volume_A3_per_A2": 0.12}], "r²SCAN_structure": {"about": "The relaxed bicrystal, in Cartesian Å. One boundary lies at z = 16.05, and the other at about 0.", "cell": [[2.528, 0.0, 0.0], [0.0, 19.089, 0.0], [0.0, 0.0, 32.107]], "atoms": ["Cu 1.90 0.42 0.11", "Cu 0.63 14.90 0.97", "Cu 1.90 10.86 1.07", "Cu 0.63 6.69 1.08", "Cu 1.90 2.61 1.20", "Cu 0.63 17.41 1.23", "Cu 1.90 13.15 2.22", "Cu 0.63 9.01 2.27", "Cu 1.90 4.86 2.31", "Cu 0.63 0.66 2.31", "Cu 1.90 15.63 2.91", "Cu 0.63 11.32 3.24", "Cu 1.90 7.14 3.29", "Cu 0.63 2.97 3.37", "Cu 1.90 17.93 3.56", "Cu 0.63 13.78 4.21", "Cu 1.90 9.50 4.38", "Cu 0.63 5.30 4.43", "Cu 1.90 1.12 4.52", "Cu 0.63 16.12 5.00", "Cu 1.90 11.91 5.33", "Cu 0.63 7.65 5.43", "Cu 1.90 3.44 5.52", "Cu 0.63 18.41 5.78", "Cu 1.90 14.29 6.29", "Cu 0.63 10.06 6.47", "Cu 1.90 5.81 6.54", "Cu 0.63 1.62 6.69", "Cu 1.90 16.61 7.14", "Cu 0.63 12.44 7.45", "Cu 1.90 8.19 7.54", "Cu 0.63 3.95 7.65", "Cu 1.90 18.90 7.96", "Cu 0.63 14.79 8.42", "Cu 1.90 10.58 8.58", "Cu 0.63 6.33 8.65", "Cu 1.90 2.12 8.83", "Cu 0.63 17.10 9.30", "Cu 1.90 12.95 9.58", "Cu 0.63 8.71 9.65", "Cu 1.90 4.47 9.75", "Cu 0.63 0.31 10.12", "Cu 1.90 15.31 10.58", "Cu 0.63 11.08 10.70", "Cu 1.90 6.84 10.76", "Cu 0.63 2.63 10.94", "Cu 1.90 17.61 11.48", "Cu 0.63 13.48 11.71", "Cu 1.90 9.19 11.76", "Cu 0.63 4.96 11.85", "Cu 1.90 0.83 12.24", "Cu 0.63 15.87 12.79", "Cu 1.90 11.61 12.81", "Cu 0.63 7.29 12.88", "Cu 1.90 3.10 13.04", "Cu 0.63 18.25 13.67", "Cu 1.90 13.99 13.83", "Cu 0.63 9.72 13.83", "Cu 1.90 5.36 13.95", "Cu 1.90 1.19 14.71", "Cu 0.63 12.08 14.94", "Cu 1.90 7.87 14.95", "Cu 1.90 16.46 15.01", "Cu 0.63 3.32 15.15", "Cu 0.63 6.00 15.91", "Cu 0.63 14.39 15.94", "Cu 1.90 10.16 15.94", "Cu 0.63 18.67 16.16", "Cu 1.90 4.19 17.02", "Cu 0.63 8.23 17.12", "Cu 1.90 12.39 17.13", "Cu 0.63 16.48 17.26", "Cu 1.90 1.68 17.28", "Cu 0.63 5.94 18.27", "Cu 1.90 10.08 18.33", "Cu 0.63 14.23 18.36", "Cu 1.90 18.43 18.37", "Cu 0.63 3.46 18.96", "Cu 1.90 7.77 19.30", "Cu 0.63 11.94 19.34", "Cu 1.90 16.12 19.43", "Cu 0.63 1.16 19.61", "Cu 1.90 5.31 20.27", "Cu 0.63 9.59 20.44", "Cu 1.90 13.79 20.48", "Cu 0.63 17.97 20.57", "Cu 1.90 2.96 21.05", "Cu 0.63 7.18 21.38", "Cu 1.90 11.44 21.48", "Cu 0.63 15.64 21.57", "Cu 1.90 0.68 21.84", "Cu 0.63 4.80 22.35", "Cu 1.90 9.03 22.52", "Cu 0.63 13.28 22.60", "Cu 1.90 17.47 22.75", "Cu 0.63 2.48 23.19", "Cu 1.90 6.65 23.50", "Cu 0.63 10.90 23.59", "Cu 1.90 15.14 23.70", "Cu 0.63 0.19 24.02", "Cu 1.90 4.30 24.47", "Cu 0.63 8.51 24.63", "Cu 1.90 12.76 24.70", "Cu 0.63 16.97 24.89", "Cu 1.90 1.99 25.35", "Cu 0.63 6.14 25.64", "Cu 1.90 10.38 25.70", "Cu 0.63 14.62 25.81", "Cu 1.90 18.78 26.17", "Cu 0.63 3.78 26.64", "Cu 1.90 8.01 26.75", "Cu 0.63 12.25 26.81", "Cu 1.90 16.46 27.00", "Cu 0.63 1.47 27.53", "Cu 1.90 5.61 27.77", "Cu 0.63 9.90 27.81", "Cu 1.90 14.12 27.90", "Cu 0.63 18.26 28.30", "Cu 1.90 3.22 28.84", "Cu 0.63 7.48 28.86", "Cu 1.90 11.79 28.93", "Cu 0.63 15.99 29.09", "Cu 1.90 0.84 29.72", "Cu 0.63 5.10 29.88", "Cu 1.90 9.36 29.89", "Cu 0.63 13.73 30.01", "Cu 0.63 17.90 30.76", "Cu 1.90 7.01 30.99", "Cu 0.63 11.22 31.00", "Cu 0.63 2.63 31.07", "Cu 1.90 15.77 31.21", "Cu 1.90 13.09 31.96", "Cu 1.90 4.70 31.99", "Cu 0.63 8.93 31.99"]}, "notes_on_the_results": {"doubts": ["Few or none of the search's random starts led straight to this form, so a lower one may well exist."]}, "run_times": ["search for the boundary's low forms, on the learned potential NEP89 (in LAMMPS) and the learned potential PET-MAD, 4 runs: 1,391 to 1,822 s each on 16 vCPUs (AMD EPYC).", "r²SCAN relaxation of the bulk, in our DFT code (1 atoms): 13 s on 16 vCPUs (AMD EPYC).", "r²SCAN relaxation of one form of the boundary, with single points of it and of the perfect crystal, in our DFT code, 2 runs (134 atoms): 454 to 518 s each on 32 vCPUs (AMD EPYC, Intel Xeon).", "r²SCAN relaxation of one form of the boundary, with single points of it and of the perfect crystal, in our DFT code (126 atoms): 708 s on 16 vCPUs (AMD EPYC).", "r²SCAN single points of the bicrystal and the perfect crystal, in our DFT code, 3 runs (126 to 134 atoms): 947 to 1,565 s each on 32 vCPUs (AMD EPYC).", "search for the weakest cut, on the learned potential PET-MAD (134 atoms): 100 s on 16 vCPUs (AMD EPYC).", "r²SCAN relaxation and single point of the cleaved cell, in our DFT code, 2 runs (134 atoms): 1,580 to 2,363 s each on 32 vCPUs (Intel Xeon).", "PBEsol relaxation of the bulk, in our DFT code (1 atoms): 12 s on 16 vCPUs (AMD EPYC).", "PBEsol single points of the bicrystal and the perfect crystal, in our DFT code (134 atoms): 491 s on 32 vCPUs (AMD EPYC).", "PBEsol single point of the cleaved cell, in our DFT code (134 atoms): 765 s on 32 vCPUs (AMD EPYC).", "RPBE relaxation of the bulk, in our DFT code (1 atoms): 13 s on 16 vCPUs (AMD EPYC).", "RPBE single points of the bicrystal and the perfect crystal, in our DFT code (134 atoms): 550 s on 32 vCPUs (Intel Xeon).", "RPBE single point of the cleaved cell, in our DFT code (134 atoms): 664 s on 32 vCPUs (AMD EPYC)."]}